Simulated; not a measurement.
{"material": "amorphous SiO₂/largely crystalline HfO₂ with an oxide layer of 75% Dy and 25% B", "family": "dipole layers between amorphous silica and largely crystalline hafnia", "design": {"dopant": "Dy", "codopant": "B", "share": 25}, "added_cations_1e14_per_cm2": {"B": 1.81, "Dy": 5.44}, "method": "Learned potentials made this structure. NEP89 quenched the two films, and PET-MAD relaxed them, and then, with every mass set to 25 u, melted the middle of the stack at 5000 K, held it at 3200 K for 4.5 ps, cooled it to 1400 K in 9 ps and then to 100 K, and relaxed it. r²SCAN in our DFT code at 500 eV (PAW, Γ point, dipole correction) then relaxed it for up to 12 steps, towards 0.12 eV/Å. Atoms tagged 0 stayed where the potentials put them, and those tagged 2 moved as one body. The undoped stacks' and crystalline oxides' values were calculated beforehand in our DFT code, with the same PAW files. A threshold shift is the vacuum step of a blank, which is the same stack with a layer of HfO₂, less this stack's. The learned potential is poor for open 4f shells, so it melted Y in place of Dy, and only the DFT relaxation tells the two apart. There Dy is trivalent, with its 4f electrons held in the core, so their levels are left out of the gap.", "check_against_measurements": "This method missed its check: for six elements, differences between mean shifts were 0.32 V off, where 0.25 was allowed and predicting no change gives 0.44. That supports a large change's direction, and not its size. The other quantities are unchecked. No measured shift was compared for B. Measured with Dy alone, in other stacks: about −0.25 V from a 1 nm cap, of which an unknown share reached the interface (Van Elshocht et al., Journal of Vacuum Science and Technology B 27, 209, 2009).", "limits": "There is no silicon channel, gate metal or fixed charge, and the layer was put at the interface by hand. The potentials have no explicit long-range electrostatics. PET-MAD's energies favour large dipoles more than r²SCAN's do, so it probably exaggerates differences between layers. The slab's free faces can set its gap. The melt's height is fixed by an assumed volume for each oxide, which the added thickness mostly repeats.", "note": "This is one small glass. Its step scatters from glass to glass by 0.6 to 1.2 V, depending on the layer, so only the mean of many is a prediction. A state's shares are as our DFT code divides it among the atoms, and another division would give other shares.", "caution": "Some of these results are doubtful; see the notes after them.", "zero_of_the_shifts": "The blank only adds HfO₂ to HfO₂, which should shift nothing, yet its vacuum step lies 0.26 ± 0.05 V from that of the stack with no layer, for an unknown cause. So the zero of these shifts is unsure by about that much, and those from the blank were mostly more negative than the measured ones. This layer's mean shift is negative from the blank and positive from the stack with no layer, so the calculation doesn't show which way it moves a threshold.", "threshold_shift_of_all_cells_V": {"mean": -0.259, "standard_error": 0.069, "cells": 128, "mean_from_the_stack_with_no_layer": 0.006}, "r2SCAN": {"vacuum_step_hafnia_less_silica_eV": -0.79, "slab_gap_eV": 4.369, "highest_filled_state_shares": {"O": 0.95, "Si": 0.0, "Hf": 0.04, "Dy": 0.01, "B": 0.0}, "lowest_empty_state_shares": {"O": 0.39, "Si": 0.0, "Hf": 0.61, "Dy": 0.0, "B": 0.0}, "threshold_shift_V": -0.769, "largest_force_left_eV_per_angstrom": 0.147, "dopants": {"B": {"effective_coordination_number": 2.98, "oxygen_bond_angstrom": 1.369, "share_of_its_oxygens_on_Si": 0.17, "share_of_its_oxygens_on_Hf": 0.67}, "Dy": {"effective_coordination_number": 5.61, "oxygen_bond_angstrom": 2.28, "share_of_its_oxygens_on_Si": 0.46, "share_of_its_oxygens_on_Hf": 0.58}}, "Si_O_Si_bridges": 41, "oxygens_on_one_Si": 13, "O_O_bonds": 0}, "structure_from_the_learned_potentials": {"cell_angstrom": [10.5, 10.5, 29.0], "elements": "O O Si O O O O Si Si O O Si O O O Si O O Si Si Si O O Si O O O Si O O Si Si O O O O O Si Si O O O Si Si O O Si O O Si O O O O O O O O O Si O Si Si O O O O Si Si O O Si O Hf O Hf O Hf Hf O O Hf Hf O O O O Hf O O O O O O O Hf O Hf O Hf O Hf O O Hf O O Hf O O O Hf O Hf O O O O O Hf O O O Hf O O O O Hf Hf O Hf Hf Hf O O O Hf O O O O O Hf O Dy B O Dy Dy Dy O O O O Dy O Dy O O O O B O", "tags": "01110100010100111001001000001100110001001010111011101010000110101111011111221112112122221122211211111212211122222222111112111212122112122221122211111111111111111111", "positions_angstrom": [[2.293, 9.936, 7.266], [7.711, 0.573, 10.172], [3.974, 7.698, 11.715], [0.54, 6.362, 12.464], [10.026, 10.475, 7.471], [8.696, 5.2, 11.971], [7.614, 9.796, 6.162], [3.198, 8.731, 6.671], [0.568, 2.601, 8.739], [4.325, 1.209, 13.049], [9.346, 1.275, 5.374], [4.101, 0.152, 11.899], [1.461, 1.271, 8.746], [9.196, 4.045, 5.505], [6.658, 3.704, 12.723], [6.285, 6.825, 9.841], [8.927, 7.684, 13.213], [6.15, 9.936, 8.318], [1.002, 10.329, 8.165], [7.337, 4.44, 11.465], [3.392, 6.002, 7.547], [3.493, 7.612, 7.824], [1.015, 4.232, 15.062], [0.441, 7.893, 5.871], [5.853, 1.203, 6.356], [0.282, 7.858, 7.512], [1.754, 5.787, 7.614], [6.083, 5.442, 6.813], [7.31, 7.948, 10.374], [5.111, 0.322, 10.631], [0.398, 6.431, 8.323], [9.341, 2.633, 6.294], [6.37, 5.476, 10.758], [3.818, 3.437, 11.024], [2.081, 8.043, 5.599], [0.166, 2.857, 7.197], [4.703, 9.292, 6.189], [3.032, 4.24, 9.903], [6.062, 10.117, 6.701], [10.09, 9.16, 5.29], [2.544, 5.606, 10.71], [6.029, 2.026, 8.817], [3.61, 6.354, 14.508], [9.2, 10.286, 6.066], [0.902, 9.461, 9.559], [1.546, 3.708, 9.398], [1.367, 9.548, 11.096], [9.614, 5.577, 7.727], [2.54, 0.099, 11.387], [5.574, 7.393, 16.639], [9.851, 2.21, 9.707], [6.267, 6.156, 8.256], [3.866, 6.579, 12.883], [4.55, 5.86, 6.346], [4.38, 9.099, 12.4], [10.116, 6.56, 5.359], [7.469, 5.895, 6.04], [5.995, 3.833, 6.817], [8.076, 2.392, 7.274], [6.201, 0.563, 9.487], [6.909, 8.166, 16.227], [9.087, 5.544, 6.15], [8.59, 1.937, 10.646], [3.85, 4.76, 8.517], [2.254, 7.997, 11.306], [9.328, 3.377, 15.213], [4.751, 7.344, 10.366], [1.353, 6.554, 11.099], [6.465, 2.39, 7.299], [7.748, 3.288, 10.429], [0.299, 6.662, 9.897], [9.449, 6.192, 12.963], [3.758, 7.181, 19.376], [8.02, 0.346, 19.504], [4.63, 0.376, 21.701], [8.121, 1.638, 23.28], [5.981, 2.956, 15.085], [1.174, 4.989, 19.396], [2.41, 3.817, 16.394], [6.368, 2.789, 23.709], [2.459, 1.817, 19.586], [7.567, 10.008, 15.876], [9.868, 4.224, 22.177], [9.782, 1.419, 18.964], [4.629, 5.626, 21.695], [9.874, 0.348, 23.654], [1.118, 0.382, 21.696], [4.624, 6.886, 23.277], [5.681, 0.321, 16.185], [7.499, 10.384, 13.886], [9.877, 8.039, 23.707], [8.125, 8.354, 21.894], [4.626, 8.353, 21.888], [0.076, 7.783, 16.636], [8.158, 3.891, 17.836], [4.622, 1.638, 23.28], [6.407, 9.468, 20.049], [4.547, 5.358, 19.184], [9.949, 9.511, 19.996], [5.907, 2.198, 16.862], [8.363, 9.702, 17.875], [1.119, 1.639, 23.278], [0.531, 1.404, 16.317], [1.118, 3.106, 21.887], [1.121, 6.889, 23.274], [2.825, 9.611, 20.173], [4.719, 3.33, 18.285], [9.584, 2.585, 17.278], [6.378, 0.348, 23.651], [4.621, 3.1, 21.885], [2.871, 5.596, 23.639], [9.874, 9.476, 22.18], [8.117, 5.632, 21.696], [2.87, 4.219, 22.174], [8.119, 3.105, 21.889], [1.113, 5.629, 21.694], [0.773, 3.764, 17.76], [2.959, 4.37, 20.105], [6.255, 4.566, 20.076], [9.682, 8.172, 18.377], [2.841, 5.345, 17.667], [2.872, 8.036, 23.705], [9.725, 10.104, 15.338], [4.418, 1.948, 19.695], [9.864, 4.392, 20.056], [6.372, 5.597, 23.653], [0.762, 6.861, 18.996], [6.372, 8.038, 23.71], [4.553, 9.027, 19.361], [6.377, 9.472, 22.182], [8.13, 0.381, 21.698], [1.188, 0.311, 19.5], [8.066, 5.064, 19.393], [6.37, 4.223, 22.179], [6.603, 1.63, 19.081], [9.869, 2.79, 23.707], [2.872, 0.347, 23.647], [8.123, 6.886, 23.281], [2.87, 2.788, 23.705], [1.709, 9.73, 17.895], [8.35, 6.874, 18.811], [1.124, 8.356, 21.883], [9.868, 5.598, 23.649], [2.875, 9.472, 22.18], [1.563, 10.101, 15.11], [4.547, 3.33, 13.199], [10.194, 4.377, 14.902], [2.353, 7.205, 15.083], [0.365, 8.277, 14.56], [2.208, 7.505, 17.437], [3.381, 0.088, 16.413], [5.724, 6.214, 17.737], [3.559, 2.21, 16.22], [4.381, 0.389, 18.478], [4.413, 8.488, 17.242], [7.814, 2.199, 14.073], [0.137, 9.421, 12.095], [8.315, 9.48, 12.011], [3.521, 4.738, 14.73], [7.92, 1.541, 16.421], [8.874, 1.525, 12.163], [9.674, 5.586, 14.442], [0.427, 0.251, 15.616], [4.941, 6.86, 15.248]]}, "structure_after_r2SCAN": {"cell_angstrom": [10.5, 10.5, 29.0], "elements": "O O Si O O O O Si Si O O Si O O O Si O O Si Si Si O O Si O O O Si O O Si Si O O O O O Si Si O O O Si Si O O Si O O Si O O O O O O O O O Si O Si Si O O O O Si Si O O Si O Hf O Hf O Hf Hf O O Hf Hf O O O O Hf O O O O O O O Hf O Hf O Hf O Hf O O Hf O O Hf O O O Hf O Hf O O O O O Hf O O O Hf O O O O Hf Hf O Hf Hf Hf O O O Hf O O O O O Hf O Dy B O Dy Dy Dy O O O O Dy O Dy O O O O B O", "tags": "01110100010100111001001000001100110001001010111011101010000110101111011111221112112122221122211211111212211122222222111112111212122112122221122211111111111111111111", "positions_angstrom": [[2.293, 9.936, 7.266], [7.729, 0.552, 10.103], [3.973, 7.611, 11.591], [0.499, 6.279, 12.434], [10.026, 10.475, 7.471], [8.688, 5.132, 11.736], [7.614, 9.796, 6.162], [3.198, 8.731, 6.671], [0.568, 2.601, 8.739], [4.305, 1.009, 13.083], [9.346, 1.275, 5.374], [4.118, 0.036, 11.864], [1.461, 1.271, 8.746], [9.196, 4.045, 5.505], [6.651, 3.6, 12.612], [6.272, 6.797, 9.807], [8.869, 7.588, 13.027], [6.15, 9.936, 8.318], [1.002, 10.329, 8.165], [7.284, 4.374, 11.359], [3.392, 6.002, 7.547], [3.493, 7.612, 7.824], [0.845, 4.134, 14.661], [0.441, 7.893, 5.871], [5.853, 1.203, 6.356], [0.282, 7.858, 7.512], [1.754, 5.787, 7.614], [6.083, 5.442, 6.813], [7.309, 7.912, 10.314], [5.144, 0.296, 10.631], [0.398, 6.431, 8.323], [9.341, 2.633, 6.294], [6.303, 5.453, 10.732], [3.827, 3.341, 10.968], [2.081, 8.043, 5.599], [0.166, 2.857, 7.197], [4.703, 9.292, 6.189], [3.043, 4.184, 9.885], [6.062, 10.117, 6.701], [10.09, 9.16, 5.29], [2.533, 5.544, 10.686], [6.029, 2.026, 8.817], [3.596, 6.155, 14.258], [9.2, 10.286, 6.066], [0.91, 9.42, 9.517], [1.542, 3.704, 9.38], [1.388, 9.477, 11.043], [9.614, 5.577, 7.727], [2.574, 0.01, 11.308], [5.588, 7.078, 16.359], [9.841, 2.211, 9.66], [6.267, 6.156, 8.256], [3.924, 6.44, 12.678], [4.55, 5.86, 6.346], [4.392, 8.978, 12.316], [10.116, 6.56, 5.359], [7.469, 5.895, 6.04], [5.995, 3.833, 6.817], [8.076, 2.392, 7.274], [6.204, 0.563, 9.474], [6.886, 7.865, 15.864], [9.087, 5.544, 6.15], [8.581, 1.926, 10.575], [3.85, 4.76, 8.517], [2.246, 7.92, 11.257], [9.207, 3.232, 15.077], [4.736, 7.341, 10.224], [1.341, 6.474, 11.086], [6.465, 2.39, 7.299], [7.692, 3.239, 10.305], [0.283, 6.639, 9.894], [9.352, 6.085, 12.819], [3.648, 6.852, 18.992], [7.934, -0.055, 19.142], [4.487, -0.039, 21.287], [7.979, 1.223, 22.866], [5.972, 2.789, 14.947], [1.04, 4.717, 19.042], [2.223, 3.6, 15.976], [6.225, 2.374, 23.294], [2.321, 1.463, 19.238], [7.494, 9.744, 15.54], [9.726, 3.808, 21.763], [9.692, 1.061, 18.651], [4.487, 5.21, 21.281], [9.732, -0.068, 23.24], [0.976, -0.034, 21.282], [4.481, 6.47, 22.863], [5.733, 0.168, 15.976], [7.39, 10.242, 13.572], [9.735, 7.623, 23.293], [7.983, 7.939, 21.479], [4.484, 7.937, 21.474], [0.052, 7.507, 16.263], [7.823, 3.383, 17.53], [4.48, 1.223, 22.866], [6.315, 9.068, 19.644], [4.405, 5.029, 18.804], [9.832, 9.108, 19.593], [6.15, 2.064, 16.737], [8.293, 9.358, 17.495], [0.977, 1.223, 22.864], [0.41, 1.203, 15.981], [0.976, 2.69, 21.473], [0.979, 6.474, 22.859], [2.672, 9.21, 19.763], [4.625, 2.965, 17.904], [9.545, 2.29, 17.022], [6.236, -0.068, 23.237], [4.479, 2.684, 21.471], [2.729, 5.181, 23.225], [9.732, 9.06, 21.766], [7.975, 5.216, 21.282], [2.728, 3.804, 21.76], [7.977, 2.689, 21.475], [0.971, 5.214, 21.279], [0.63, 3.567, 17.379], [2.814, 4.007, 19.694], [6.099, 4.169, 19.694], [9.582, 7.801, 17.957], [2.772, 5.058, 17.297], [2.73, 7.621, 23.291], [9.686, 9.873, 14.978], [4.269, 1.612, 19.325], [9.713, 4.026, 19.618], [6.23, 5.181, 23.239], [0.688, 6.586, 18.633], [6.23, 7.622, 23.296], [4.451, 8.709, 18.974], [6.235, 9.056, 21.768], [7.987, -0.035, 21.284], [1.088, -0.061, 19.09], [7.894, 4.699, 19.024], [6.228, 3.808, 21.765], [6.511, 1.25, 18.823], [9.727, 2.374, 23.293], [2.73, -0.069, 23.233], [7.981, 6.47, 22.867], [2.728, 2.372, 23.291], [1.693, 9.486, 17.453], [8.307, 6.435, 18.334], [0.982, 7.94, 21.469], [9.726, 5.182, 23.235], [2.733, 9.056, 21.766], [1.528, 9.974, 14.74], [4.55, 3.127, 13.166], [10.014, 4.24, 14.674], [2.404, 7.092, 14.807], [0.406, 8.134, 14.232], [2.169, 7.26, 17.107], [3.419, -0.079, 15.999], [5.73, 5.916, 17.489], [3.253, 1.998, 15.696], [4.252, 0.057, 18.13], [4.425, 8.179, 16.904], [7.784, 2.029, 13.894], [0.153, 9.32, 12.018], [8.329, 9.362, 11.823], [3.355, 4.556, 14.404], [8.001, 1.222, 16.099], [8.932, 1.529, 12.068], [9.404, 5.422, 14.27], [0.368, 0.06, 15.247], [4.971, 6.438, 15.014]]}, "notes_on_the_results": {"known_limit": "Where our DFT code holds a lanthanide's 4f shell in the core, it uses pslibrary's PAW files with an added f projector. That projector was set by agreement with VASP, so a repeat in VASP isn't wholly independent. "}, "run_times": ["melt and quench of 2 cells with the learned potential PET-MAD, 64 runs (164 atoms): 3,274 to 5,510 s each on 4 vCPUs (AMD EPYC).", "r²SCAN relaxation in our DFT code, 128 runs (164 atoms): 138 to 979 s each on 16 vCPUs (AMD EPYC, Intel Xeon).", "HSE06 single point in our DFT code, 4 runs (164 atoms): 504 to 807 s each on 16 vCPUs (AMD EPYC)."]}